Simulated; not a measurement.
{"material": "amorphous Al₅₄Zr₂₄Sc₂₂ oxynitride with 23% N", "family": "amorphous high-κ oxides", "design": {"base": "Al", "second": "Sc", "second_percent": 22, "third": "Zr", "third_percent": 24, "fourth": null, "fourth_percent": 0, "nitrogen": 23}, "nominal_atomic_percent": {"Al": 22.01, "N": 13.62, "O": 45.61, "Sc": 8.97, "Zr": 9.78}, "method": "One cell of this glass, which learned potentials quenched from the melt and DFT then relaxed. One cell's values scatter about the glass's. Springs kept the hot anions from pairing. So fast a quench leaves more disorder than a real glass has, and the composition may really crystallise or unmix. VASP then calculated the cells in r²SCAN+rVV10 at one k-point, without spin. A cell counts as relaxed if no force is over 0.15 eV/Å. A learned potential proposes how the ions follow a strain or a field, and directions in which it slides are pinned. That can leave one cell's modulus a fifth too high. The moduli are Voigt's averages, an upper bound. Neighbours are counted within 1.32 times the cation's usual distance to its three nearest anions, and their means are over the cations. The mean bond length averages each kind of bond's median. The formation energy is from the elements' crystals and molecules, whose runs had their own cutoff and k-meshes, with no correction. The electrons' responses are plain r²SCAN's. The spectrum is of independent electrons on a finer mesh, with the empty bands raised by HSE06's shift. Tauc's line is fitted where α is 30,000 to 200,000 per cm, and no gap is given where it ends well below the cells' lowest transitions. The index is at 633 nm, from ε∞ in a finite field, with that spectrum's dispersion.", "check_against_measurements": {"summary": "Against measurements on dense films and bulk glasses of oxides and oxynitrides, this method's mean error, and its root-mean-square error in a change, were: density 1% low and 5% (45 cases); Young's modulus 18% low and 21% (29 cases); index 1% high and 3% (34 cases); dielectric constant κ 3% low and 37% (76 cases); Tauc gap 13% low and 23% (31 cases, and 1 with no value). Over amorphous materials of all sorts, they were 1% high and 2% for 50 bond lengths, and 1% high and 13% for 53 coordination numbers. No formation energy or thermal conductivity was compared.", "properties": {"density": {"bar": "met", "least_change_taken_as_resolved": "12%"}, "Young's modulus": {"bar": "missed, with an error in a change of 21% (23% among films), against a bar of 11% and 64% for predicting no change", "least_change_taken_as_resolved": "26%"}, "refractive index": {"bar": "missed, with an error in a change of 4.1% among films, against a bar of 3.5% and 19% for predicting no change", "least_change_taken_as_resolved": "7%"}, "dielectric constant κ": {"bar": "missed, with an error in a change of 37% (45% among films), against a bar of 15% and 90% for predicting no change", "least_change_taken_as_resolved": "57%"}, "Tauc gap": {"bar": "missed, with an error in a change of 23%, against a bar of 9% and 39% for predicting no change", "least_change_taken_as_resolved": "26%"}, "mean bond length": {"bar": "missed, with an error in a change of 2.7% among films, against a bar of 2% and 22% for predicting no change", "least_change_taken_as_resolved": "4%"}, "mean coordination number": {"bar": "missed, with an error in a change of 13% (15% among films), against a bar of 10% and 69% for predicting no change", "least_change_taken_as_resolved": "17%"}}}, "atoms_in_the_cell": {"Al": 23, "N": 14, "O": 47, "Sc": 9, "Zr": 10}, "density_g_per_cm3": 3.934, "youngs_modulus_gpa": 139.799, "mean_coordination": 4.929, "mean_bond_length_angstrom": 1.984, "formation_energy_ev_per_atom": -2.965, "static_dielectric_constant": 16.173, "refractive_index": 2.048, "tauc_gap_ev": 4.21, "bulk_modulus_gpa": 119.555, "shear_modulus_gpa": 53.558, "electronic_dielectric_constant": 4.039, "hse06_gap_between_levels_at_gamma_ev": 4.1, "failures": [], "structure_from_the_learned_potential": {"cubic_cell_side_angstrom": 10.677, "positions_angstrom": {"Al": [[6.252, 9.471, 6.55], [5.249, 6.706, 0.628], [3.604, 8.842, 1.851], [2.731, 2.363, 1.944], [9.966, 7.175, 9.175], [0.898, 4.503, 8.388], [8.375, 0.356, 10.641], [2.975, 5.872, 2.737], [5.391, 0.485, 1.235], [7.558, 2.608, 1.007], [7.451, 8.186, 0.128], [5.812, 5.832, 5.353], [0.399, 5.538, 2.215], [2.439, 0.332, 10.38], [2.901, 0.862, 7.394], [4.864, 3.894, 1.883], [1.885, 3.404, 6.014], [3.352, 3.125, 9.675], [5.595, 1.275, 9.231], [7.867, 0.709, 7.587], [1.579, 10.506, 2.683], [6.171, 4.082, 9.858], [0.85, 6.284, 5.384]], "N": [[1.124, 4.971, 6.655], [6.624, 3.591, 2.317], [2.343, 2.177, 0.145], [8.937, 4.223, 3.788], [6.751, 7.23, 1.501], [5.463, 5.514, 7.207], [8.479, 9.487, 0.936], [3.595, 3.89, 6.082], [6.488, 2.882, 8.501], [0.458, 8.275, 10.136], [7.065, 6.475, 4.177], [2.446, 10.215, 8.635], [6.694, 1.192, 0.122], [9.159, 1.652, 1.257]], "O": [[3.219, 3.892, 2.648], [2.927, 10.051, 3.694], [7.838, 3.945, 10.522], [4.319, 1.565, 2.254], [4.394, 0.135, 10.335], [8.36, 9.037, 3.903], [4.027, 1.995, 8.391], [6.702, 4.207, 5.37], [1.297, 1.533, 2.518], [0.281, 3.899, 1.584], [10.487, 3.241, 9.077], [8.767, 2.155, 7.007], [4.573, 5.653, 1.855], [6.148, 8.376, 9.558], [5.766, 5.772, 9.898], [3.328, 7.652, 3.123], [7.84, 10.325, 6.208], [6.158, 0.133, 7.955], [4.258, 6.61, 5.156], [8.339, 5.343, 7.543], [0.519, 0.429, 10.269], [9.215, 1.446, 4.226], [7.269, 7.956, 6.73], [9.689, 6.551, 1.93], [6.859, 0.791, 3.012], [2.59, 4.532, 8.995], [0.802, 2.739, 4.838], [0.294, 5.793, 9.356], [1.549, 1.996, 7.126], [9.917, 8.211, 7.79], [5.173, 9.626, 2.121], [8.351, 7.06, 9.774], [3.612, 0.197, 5.934], [3.869, 7.85, 0.334], [1.361, 5.69, 3.755], [4.761, 3.463, 0.082], [0.03, 9.749, 2.76], [2.372, 9.947, 1.187], [9.919, 6.947, 5.272], [5.533, 9.363, 4.805], [1.82, 6.164, 1.356], [5.825, 1.862, 5.253], [8.896, 0.208, 8.959], [4.686, 8.654, 7.075], [10.642, 10.283, 6.554], [3.138, 7.185, 8.599], [2.032, 7.501, 5.951]], "Sc": [[10.387, 2.849, 3.248], [8.564, 5.479, 5.36], [7.834, 5.515, 2.39], [9.199, 8.777, 5.997], [10.264, 8.398, 1.298], [8.512, 3.589, 8.444], [4.775, 0.543, 4.17], [1.935, 6.762, 10.153], [10.424, 1.483, 6.057]], "Zr": [[0.3, 9.834, 8.64], [5.378, 3.285, 6.712], [3.466, 8.627, 5.155], [3.362, 5.846, 6.948], [0.207, 2.368, 0.17], [6.851, 6.686, 8.221], [6.648, 8.278, 3.305], [8.765, 0.019, 2.81], [7.365, 2.702, 4.064], [4.16, 8.891, 8.999]]}}, "structure_relaxed_by_dft": {"cubic_cell_side_angstrom": 10.679, "positions_angstrom": {"Al": [[6.241, 9.48, 6.554], [5.258, 6.705, 0.611], [3.608, 8.84, 1.824], [2.733, 2.371, 1.958], [9.97, 7.173, 9.17], [0.899, 4.494, 8.383], [8.391, 0.373, 10.632], [2.99, 5.89, 2.753], [5.456, 0.505, 1.308], [7.58, 2.61, 1.001], [7.474, 8.192, 0.124], [5.804, 5.811, 5.338], [0.424, 5.549, 2.209], [2.457, 0.327, 10.401], [2.896, 0.881, 7.413], [4.87, 3.907, 1.888], [1.876, 3.395, 6.015], [3.356, 3.131, 9.693], [5.586, 1.255, 9.263], [7.837, 0.74, 7.576], [1.567, 10.508, 2.695], [6.178, 4.069, 9.866], [0.84, 6.287, 5.386]], "N": [[1.115, 4.963, 6.645], [6.641, 3.604, 2.303], [2.351, 2.172, 0.158], [8.938, 4.22, 3.792], [6.758, 7.245, 1.504], [5.474, 5.509, 7.188], [8.52, 9.495, 0.907], [3.591, 3.871, 6.118], [6.49, 2.863, 8.51], [0.474, 8.271, 10.121], [7.069, 6.463, 4.178], [2.456, 10.223, 8.649], [6.709, 1.194, 0.122], [9.172, 1.651, 1.252]], "O": [[3.218, 3.91, 2.649], [2.886, 10.072, 3.743], [7.851, 3.938, 10.51], [4.317, 1.578, 2.28], [4.407, 0.133, 10.372], [8.325, 9.032, 3.885], [4.023, 1.999, 8.415], [6.683, 4.197, 5.342], [1.294, 1.532, 2.506], [0.302, 3.91, 1.583], [10.496, 3.23, 9.069], [8.736, 2.18, 6.96], [4.581, 5.668, 1.851], [6.162, 8.377, 9.56], [5.777, 5.762, 9.89], [3.333, 7.679, 3.12], [7.827, 10.338, 6.21], [6.142, 0.124, 7.963], [4.25, 6.579, 5.12], [8.339, 5.334, 7.551], [0.529, 0.424, 10.28], [9.209, 1.446, 4.204], [7.256, 7.962, 6.725], [9.704, 6.546, 1.925], [6.835, 0.798, 2.938], [2.583, 4.541, 9.019], [0.813, 2.719, 4.83], [0.294, 5.792, 9.335], [1.528, 1.991, 7.133], [9.898, 8.222, 7.796], [5.152, 9.635, 2.151], [8.36, 7.051, 9.78], [3.625, 0.215, 5.963], [3.884, 7.854, 0.321], [1.366, 5.705, 3.757], [4.761, 3.477, 0.092], [0.021, 9.744, 2.773], [2.358, 9.938, 1.203], [9.908, 6.949, 5.277], [5.52, 9.374, 4.821], [1.837, 6.195, 1.362], [5.837, 1.845, 5.25], [8.9, 0.28, 8.942], [4.678, 8.648, 7.074], [10.626, 10.287, 6.553], [3.161, 7.174, 8.599], [2.033, 7.488, 5.957]], "Sc": [[10.396, 2.85, 3.24], [8.564, 5.471, 5.379], [7.852, 5.526, 2.386], [9.184, 8.779, 6.007], [10.293, 8.394, 1.287], [8.525, 3.575, 8.447], [4.729, 0.547, 4.192], [1.951, 6.733, 10.135], [10.41, 1.479, 6.043]], "Zr": [[0.3, 9.846, 8.648], [5.384, 3.263, 6.719], [3.46, 8.628, 5.157], [3.371, 5.847, 6.942], [0.219, 2.367, 0.17], [6.854, 6.69, 8.223], [6.606, 8.253, 3.319], [8.765, 10.673, 2.803], [7.359, 2.694, 4.053], [4.171, 8.901, 9.005]]}}, "run_times": ["melt and quench on the learned potential PET-MAD-S 1.6 (with VASP's single points, to correct its pressure), 6 runs (98 to 103 atoms): 2,835 to 4,000 s each on 4 vCPUs (Intel Xeon).", "r²SCAN+rVV10 relaxation in VASP, 6 runs (98 to 103 atoms): 400 to 2,243 s each on 16 vCPUs (AMD EPYC, Intel Xeon).", "r²SCAN response to a field in VASP, 4 runs (103 atoms): 1,353 to 2,244 s each on 16 vCPUs (AMD EPYC).", "r²SCAN+rVV10 force constants in VASP, 4 runs (103 atoms): 620 to 934 s each on 16 vCPUs (AMD EPYC, Intel Xeon).", "r²SCAN+rVV10 elastic constants in VASP, 6 runs (98 to 103 atoms): 667 to 1,349 s each on 16 vCPUs (AMD EPYC, Intel Xeon).", "HSE06 levels in VASP, 4 runs (103 atoms): 118 to 332 s each on 16 vCPUs (AMD EPYC, Intel Xeon).", "r²SCAN optical spectrum in VASP, 4 runs (103 atoms): 766 to 1,036 s each on 16 vCPUs (AMD EPYC)."]}